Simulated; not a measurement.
{"formula": "BaFe(PO4)F2", "space_group": "P2_1/c", "property": "electric field gradients and quadrupole couplings", "method": {"name": "r²SCAN+U (U = 2.5 eV on Fe)", "program": "dft", "known_error": "In our tests on 74 crystals, none a known magnet or with a U, 83 quadrupole couplings lay typically 10% from the measured ones, but small ones can be far off, and in four salts with nearly degenerate d orbitals Fe's Mössbauer splittings were mostly 1.6 to 3 times too large."}, "notes": ["The gradients are for atoms at rest. Vzz is the tensor's principal value of largest size. A coupling is the size of eQVzz/h, for the isotope's tabulated quadrupole moment Q (Stone, IAEA, INDC(NDS)-0833, 2021). A site's number counts its element's sites in the structure's order.", "The gradients are those of the magnetic state, whose order, uneven filling of the orbitals or slight distortion can give a site a gradient or an asymmetry that the structure's symmetry forbids. Where it makes a site's atoms differ, the largest is given. An NQR line leaves out the hyperfine field of that order, which would split it.", "The remaining notes are on the crystal's structure and ground state.", "In our tests on oxides, the gap in r²SCAN with a U missed measured ones by 0.5 eV on average, and was about as often too wide as too narrow.", "r²SCAN+U can choose the wrong magnetic order, or give one to a crystal that really has none."], "caution": "Some of these results are doubtful; see the notes after them.", "structure": {"cell": {"a": 5.243, "b": 12.789, "c": 7.951, "beta": 117.95}, "sites": [["Ba", "4e", 0.1438, 0.2026, 0.687], ["Fe", "2a", 0, 0, 0], ["Fe", "2d", 0.5, 0, 0.5], ["P", "4e", 0.3714, 0.6129, 0.3051], ["O", "4e", 0.227, 0.5965, 0.4331], ["O", "4e", 0.2764, 0.7176, 0.204], ["O", "4e", 0.2947, 0.1155, 0.0602], ["O", "4e", 0.3033, 0.5225, 0.1607], ["F", "4e", 0.1759, 0.5543, 0.7653], ["F", "4e", 0.3381, 0.1389, 0.4482]], "relaxed_in": "r²SCAN+U (U = 2.5 eV on Fe)", "starting_structure": "a calculated one from the Materials Project"}, "values": {"sites": {"Ba": {"Vzz_1e21_V_per_m2": 7.21, "asymmetry": 0.75, "isotope": "137Ba", "quadrupole_coupling_size_MHz": 41.1, "highest_NQR_line_MHz": 22.4}, "Fe1": {"Vzz_1e21_V_per_m2": 6.22, "asymmetry": 0.81}, "Fe2": {"Vzz_1e21_V_per_m2": 4.3, "asymmetry": 0.47}, "P": {"Vzz_1e21_V_per_m2": -2.24, "asymmetry": 0.73}, "O1": {"Vzz_1e21_V_per_m2": 9.54, "asymmetry": 0.21, "Vzz_axis": "towards a neighbouring P", "isotope": "17O", "quadrupole_coupling_size_MHz": 5.91, "highest_NQR_line_MHz": 1.76}, "O2": {"Vzz_1e21_V_per_m2": 7.62, "asymmetry": 0.15, "Vzz_axis": "towards a neighbouring P", "isotope": "17O", "quadrupole_coupling_size_MHz": 4.72, "highest_NQR_line_MHz": 1.41}, "O3": {"Vzz_1e21_V_per_m2": 8.77, "asymmetry": 0.44, "Vzz_axis": "towards a neighbouring P", "isotope": "17O", "quadrupole_coupling_size_MHz": 5.43, "highest_NQR_line_MHz": 1.57}, "O4": {"Vzz_1e21_V_per_m2": 8.82, "asymmetry": 0.38, "Vzz_axis": "at 13° to its shortest bond (to P)", "isotope": "17O", "quadrupole_coupling_size_MHz": 5.46, "highest_NQR_line_MHz": 1.59}, "F1": {"Vzz_1e21_V_per_m2": 8.55, "asymmetry": 0.67}, "F2": {"Vzz_1e21_V_per_m2": 6.88, "asymmetry": 0.19}}}, "ground_state": {"method": "r²SCAN+U", "program": "dft", "energy_above_hull_meV_per_atom": 0, "magnetic_order": "antiferromagnetic"}, "notes_on_the_results": {"notes": ["By Löwdin's projections, O1's p orbital along the axis of Vzz holds 1.57 electrons, and the two across it 1.79 each on average; O3's p orbital along the axis of Vzz holds 1.57 electrons, and the two across it 1.78 each on average; O4's p orbital along the axis of Vzz holds 1.57 electrons, and the two across it 1.78 each on average. These counts move charge from anions to cations, so they compare only between sites with like neighbours, and to about 0.03 electron. In our tests such counts followed large changes of a gradient, but not always those of about 10%.", "Where the asymmetry is near 1, Vzz's sign and axis say little."]}, "run_times": {"this_property": ["r²SCAN+U single point with electric field gradients (72 atoms, 54 k-points, spin-polarised): 3.8 min on 16 vCPUs (AMD EPYC).", "r²SCAN+U single point (72 atoms, 54 k-points, spin-polarised): 5.3 min on 16 vCPUs (AMD EPYC).", "Together these used 2.4 vCPU-hours."]}}